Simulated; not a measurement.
{"formula": "Sc3Ru2Pt", "space_group": "P4/mmm", "property": "relaxed structure and formation energy", "method": {"name": "r²SCAN", "program": "our DFT code", "known_error": "On alloys and other crystals with few anions or none in our tests, it missed measured formation enthalpies by 0.05 eV per atom and volumes by 1.5% on average. Its competing phases and elements may have used any of our builds. Put on one zero, their energies agreed within 0.13 meV per atom in nine of ten, but about one magnetic run in fifty ended in another state."}, "notes": ["A learned potential took the relaxation's first steps, and DFT finished it. No distortion of lower symmetry was looked for, except any that an order of spins or orbitals brings, so the crystal may be unstable against one.", "The values with spin–orbit coupling rest on a further run, with no atom moved. All the others leave it out. In our tests on six compounds, our DFT code and VASP differed by 0.01 eV per atom on average in the coupling's effect on the formation energy.", "The hull is built from a list of measured and predicted phases of these elements, in the same method. Most of those were relaxed by a learned potential and then loosely by DFT, which in a few left the potential's cell as it was.", "In our tests the cohesive energies of 22 transition metals missed by 0.4 eV per atom on average, and a compound carries its elements' errors in proportion.", "The states at the Fermi level are averaged over about 0.1 eV.", "A label such as Sc1 counts that element's sites, in the structure's order.", "The formation energy is relative to hcp Sc (ferromagnetic in r²SCAN, unlike the real metal; the moments lower that metal by about 40 meV per Sc atom), hcp Ru and fcc Pt."], "values": {"formation_energy_eV_per_atom": -0.891, "energy_above_hull_meV_per_atom": 10, "cohesive_energy_eV_per_atom": 5.95, "band_gap_eV": 0.0, "states_at_fermi_level_per_eV_per_atom": 0.39, "unenhanced_sommerfeld_coefficient_mJ_per_K2_per_mol_of_atoms": 0.92, "density_g_per_cm3": 8.84, "volume_Å3_per_atom": 16.66, "magnetic_order": "none", "formation_energy_with_spin_orbit_eV_per_atom": -0.879, "band_gap_with_spin_orbit_eV": 0.0, "states_at_fermi_level_with_spin_orbit_per_eV_per_atom": 0.4, "dimensions_of_bonding": 3, "is_polar": false, "nearest_neighbours_Å": {"Sc–Ru": 2.73, "Sc–Pt": 2.83}, "neighbours": {"Sc1": "8 Ru at 2.80 Å and 6 Sc (2 at 3.11 and 4 at 3.23 Å)", "Sc2": "4 Ru at 2.73 Å, 4 Pt at 2.83 Å and 6 Sc (1 at 3.11, 4 at 3.23 and 1 at 3.34 Å)", "Ru": "8 Sc (4 at 2.73 and 4 at 2.80 Å), 1 Pt at 3.17 Å and 5 Ru (1 at 3.22 and 4 at 3.23 Å)", "Pt": "8 Sc at 2.83 Å, 2 Ru at 3.17 Å and 4 Pt at 3.23 Å"}, "lowest_mixture_of_other_formulas": [{"formula": "Sc4Ru3Pt", "space_group": "R-3m", "share_of_atoms": 0.667, "formation_energy_eV_per_atom": -0.826, "structure_is_from": "Alexandria"}, {"formula": "Sc2RuPt", "space_group": "P4/mmm", "share_of_atoms": 0.333, "formation_energy_eV_per_atom": -1.041, "structure_is_from": "Alexandria"}], "energy_above_that_mixture_meV_per_atom": 7}, "structure": {"cell": {"a": 3.235, "c": 9.555}, "sites": [["Sc", "1a", 0, 0, 0], ["Sc", "2g", 0, 0, 0.3254], ["Ru", "2h", 0.5, 0.5, 0.1684], ["Pt", "1d", 0.5, 0.5, 0.5]], "relaxed_in": "r²SCAN", "before_relaxation": {"source": "a calculated one from the Open Quantum Materials Database", "space_group": "P4/mmm", "cell": {"a": 3.248, "c": 9.57}, "sites": [["Sc", "1a", 0, 0, 0], ["Sc", "2g", 0, 0, 0.3258], ["Ru", "2h", 0.5, 0.5, 0.1687], ["Pt", "1d", 0.5, 0.5, 0.5]]}}, "notes_on_the_results": {"notes": ["The crystal lies 10 meV per atom above another structure of this formula, one built by analogy with a form of Sc₃Pd₂Pt, in space group P-3m1. That structure has a formation energy of −0.902 eV per atom and 16.6 Å³ per atom, and is listed with 12 atoms in its primitive cell. On its own mesh of k-points, that structure's gap is zero in r²SCAN.", "The relaxed crystal is itself among the listed phases, one from OQMD.", "No lower state came from starting with parallel spins."]}, "run_times": {"relaxation_and_ground_state": ["The learned potential PET-MAD, first guess at the structure, which DFT may not use (6 atoms): 15 s on 4 vCPUs (AMD EPYC).", "Our DFT code, r²SCAN single point, 5 runs (6 atoms): from 6 s (324 k-points, light settings) to 11 s (324 k-points, spin-polarised, light settings) on 4 vCPUs (AMD EPYC), summing to 44 s.", "Our DFT code, r²SCAN relaxation (6 atoms, 384 k-points, 5 steps): 13 s on 4 vCPUs (AMD EPYC).", "Our DFT code, r²SCAN relaxation (6 atoms, 864 k-points, 4 steps): 9 s on 16 vCPUs (AMD EPYC).", "Our DFT code, r²SCAN single point with band energies (6 atoms, 432 k-points, bands at 205 k-points): 15 s on 4 vCPUs (AMD EPYC).", "Our DFT code, r²SCAN single point with density of states (6 atoms, 243 k-points, 1,944-point k-mesh for the density of states): 11 s on 4 vCPUs (AMD EPYC).", "Our DFT code, r²SCAN+SOC single point with density of states (6 atoms, 243 k-points, 1,944-point k-mesh for the density of states): 14 s on 16 vCPUs (AMD EPYC).", "Together these used 13 vCPU-minutes."]}}